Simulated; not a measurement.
{"formula": "CsPbHgCl5", "space_group": "C2/c", "property": "relaxed structure and formation energy", "method": {"name": "r²SCAN+rVV10", "program": "dft"}, "notes": ["A learned potential took the relaxation's first steps, and DFT finished it. No distortion of lower symmetry was looked for, except any that an order of spins or orbitals brings, so the crystal may be unstable against one.", "The values with spin–orbit coupling rest on a further run, with no atom moved. All the others leave it out. In our tests on four compounds of Pb, formation energies lay 0.12 eV per atom below measured enthalpies on average without the coupling, and 0.03 below with it.", "The hull is built from a list of measured and predicted phases of these elements, in the same method. Most of those were relaxed by a learned potential and then loosely by DFT, which in a few left the potential's cell as it was.", "Without spin–orbit coupling, which lowers free atoms of Tl, Pb, Bi and Po, the cohesive energy is too high.", "A label such as Cl1 counts that element's sites, in the structure's order.", "The formation energy is relative to bcc Cs, fcc Pb, solid Hg and Cl₂ molecules.", "Our list of phases has no other structure of this formula, so none was compared.", "Without spin–orbit coupling, the gap in r²SCAN+rVV10 of a halide of Tl or Pb is typically about 10% too narrow.", "With spin–orbit coupling a gap in r²SCAN+rVV10 is usually too narrow, so it needn't be nearer the real one than the gap without."], "values": {"formation_energy_eV_per_atom": -1.411, "energy_above_hull_meV_per_atom": 77, "cohesive_energy_eV_per_atom": 2.81, "band_gap_eV": 2.56, "gap_is_direct": false, "least_direct_gap_eV": 2.64, "density_g_per_cm3": 4.36, "volume_Å3_per_atom": 34.18, "magnetic_order": "none", "formation_energy_with_spin_orbit_eV_per_atom": -1.37, "band_gap_with_spin_orbit_eV": 2.43, "least_direct_gap_with_spin_orbit_eV": 2.52, "dimensions_of_bonding": 3, "is_polar": false, "nearest_neighbours_Å": {"Hg–Cl": 2.5, "Pb–Cl": 2.78, "Cs–Cl": 3.36}, "neighbours": {"Cs": "9 Cl at 3.36 to 4.00 Å", "Pb": "6 Cl (2 at 2.78, 2 at 2.93 and 2 at 2.94 Å) [PbCl₆ octahedron, angles 79 to 101°]", "Hg": "4 Cl (2 at 2.50 and 2 at 2.54 Å) [HgCl₄ tetrahedron, angles 96 to 120°]", "Cl1": "2 Pb at 2.78 Å (131° apart) and 1 Cs at 3.36 Å", "Cl2": "1 Hg at 2.50 Å, 1 Pb at 2.93 Å (Hg–Cl–Pb 122°) and 2 Cs at 3.39 and 3.78 Å", "Cl3": "1 Hg at 2.54 Å, 1 Pb at 2.94 Å (Hg–Cl–Pb 128°) and 2 Cs at 3.51 and 4.00 Å"}, "lowest_mixture_of_other_formulas": [{"formula": "CsHgCl3", "space_group": "P3_2", "share_of_atoms": 0.625, "formation_energy_eV_per_atom": -1.502, "structure_is_from": "the Materials Project"}, {"formula": "PbCl2", "space_group": "Pnma", "share_of_atoms": 0.375, "formation_energy_eV_per_atom": -1.464, "structure_is_from": "the Materials Project"}], "energy_above_that_mixture_meV_per_atom": 77}, "structure": {"cell": {"a": 9.101, "b": 12.77, "c": 10.086, "beta": 111.11}, "sites": [["Cs", "4e", 0, 0.3535, 0.25], ["Pb", "4a", 0, 0, 0], ["Hg", "4e", 0, 0.684, 0.25], ["Cl", "4e", 0, 0.0908, 0.25], ["Cl", "8f", 0.113, 0.2104, 0.6007], ["Cl", "8f", 0.179, 0.4272, 0.9531]], "relaxed_in": "r²SCAN+rVV10", "before_relaxation": {"source": "a calculated one from the Alexandria database", "space_group": "C2/c", "cell": {"a": 9.529, "b": 13.039, "c": 10.481, "beta": 112.63}, "sites": [["Cs", "4e", 0, 0.3427, 0.25], ["Pb", "4a", 0, 0, 0], ["Hg", "4e", 0, 0.6856, 0.25], ["Cl", "4e", 0, 0.0805, 0.25], ["Cl", "8f", 0.1076, 0.2085, 0.6052], ["Cl", "8f", 0.1822, 0.4334, 0.9353]]}}, "notes_on_the_results": {"notes": ["Through its 6 Cl, Pb shares corners with 2 Pb (Pb–Cl–Pb 131°) and 4 Hg. Through its 4 Cl, Hg shares corners with 4 Pb. That count leaves out Cs.", "No moments survive from a start with parallel spins.", "The band gap is indirect, from the zone-boundary point k = (0, 1, 0) to Γ. The least direct gap lies at Γ. Here k is in the reciprocal axes of the conventional cell."], "on_the_method": {"known_error": "On compounds with a large volume per atom in our tests, it missed measured formation enthalpies by 0.06 eV per atom and volumes by 1.7% on average. Its competing phases and elements may have used any of our builds. Put on one zero, their energies agreed within 0.13 meV per atom in nine of ten, but about one magnetic run in fifty ended in another state."}}, "run_times": {"relaxation_and_ground_state": ["The learned potential PET-MAD, first guess at the structure, which DFT may not use (16 atoms): 11 s on 4 vCPUs (AMD EPYC).", "r²SCAN+rVV10 single point, 2 runs (16 atoms): 9 s (18 k-points, spin-polarised) and 12 s (84 k-points) on 16 vCPUs (Intel Xeon).", "r²SCAN+rVV10 single point (16 atoms, 16 k-points): 11 s on 4 vCPUs (Intel Xeon).", "r²SCAN+rVV10 relaxation (16 atoms, 18 k-points, 7 steps): 8 s on 16 vCPUs (AMD EPYC).", "r²SCAN+rVV10 single point with band energies, 3 runs (16 atoms, 3×3×3 k-mesh): from 10 s (bands at 19 k-points) to 19 s (bands at 55 k-points) on 16 vCPUs (Intel Xeon), summing to 39 s.", "r²SCAN+rVV10+SOC single point with band energies, 2 runs (16 atoms, 16 k-points): 17 s (bands at 10 k-points) and 24 s (with a search for the band edges over many further k-points) on 16 vCPUs (Intel Xeon).", "Together these used 31 vCPU-minutes."]}}